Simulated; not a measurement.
{"formula": "C12H13N3O5", "space_group": "P-1", "property": "band gap", "method": {"name": "HSE06, without phonons or spin–orbit coupling, but for the values that name the coupling", "program": "dft", "known_error": "In our tests on crystals of molecules or rare-gas atoms, HSE06's gap was 2 to 4.6 eV narrower than our G₀W₀'s and 3.8 narrower than one measured band gap, though 0.3 above one edge of absorption."}, "notes": ["Coordinates of k are in the reciprocal axes of the conventional cell."], "values": {"band_gap_eV": 4.1, "gap_type": "direct", "valence_top_at": "zone-boundary point k = (0.5, 0, 0.5)", "conduction_bottom_at": "zone-boundary point k = (0.5, 0, 0.5)", "least_direct_gap_eV": 4.1, "band_gap_with_spin_orbit_eV": 4.1}, "structure": {"cell": {"a": 7.342, "b": 8.529, "c": 10.464, "alpha": 72.35, "beta": 69.73, "gamma": 75.59}, "sites": [["C", "2i", 0.0072, 0.237, 0.1564], ["C", "2i", 0.0306, 0.2618, 0.5025], ["C", "2i", 0.0365, 0.3082, 0.3602], ["C", "2i", 0.0758, 0.7463, 0.705], ["C", "2i", 0.0927, 0.841, 0.3718], ["C", "2i", 0.0919, 0.8221, 0.9053], ["C", "2i", 0.1825, 0.411, 0.2916], ["C", "2i", 0.2513, 0.5014, 0.1433], ["C", "2i", 0.2625, 0.7917, 0.63], ["C", "2i", 0.2761, 0.8683, 0.8301], ["C", "2i", 0.3603, 0.8537, 0.6913], ["C", "2i", 0.3755, 0.9291, 0.9019], ["H", "2i", 0.0255, 0.8834, 0.2867], ["H", "2i", 0.025, 0.8347, 1.0122], ["H", "2i", 0.1159, 0.949, 0.3956], ["H", "2i", 0.1334, 0.5315, 0.095], ["H", "2i", 0.1528, 0.2655, 0.0962], ["H", "2i", 0.1979, 0.3227, 0.6074], ["H", "2i", 0.2383, 0.7699, 0.3345], ["H", "2i", 0.3, 0.6156, 0.135], ["H", "2i", 0.3333, 0.7751, 0.5243], ["H", "2i", 0.3748, 0.4249, 0.0839], ["H", "2i", 0.3693, 0.4843, 0.3764], ["H", "2i", 0.3992, 0.9859, 0.1146], ["H", "2i", 0.5034, 0.8898, 0.6325], ["O", "2i", 0.2005, 0.2894, 0.7699], ["O", "2i", 0.3039, 0.9302, 0.0272], ["O", "2i", 0.3853, 0.3562, 0.8618], ["O", "2i", 0.4555, 0.0215, 0.1757], ["O", "2i", 0.4535, 0.4064, 0.6349], ["N", "2i", 0.1662, 0.3315, 0.5146], ["N", "2i", 0.2561, 0.4224, 0.3885], ["N", "2i", 0.347, 0.3507, 0.7578]], "relaxed_in": "r²SCAN+rVV10", "starting_structure": "a measured one from the Crystallography Open Database"}, "ground_state": {"method": "r²SCAN+rVV10", "program": "dft", "energy_above_hull_meV_per_atom": 301, "band_gap_eV": 3.37, "magnetic_order": "none"}, "notes_on_the_results": {"notes": ["Spin–orbit coupling doesn't change the gap in r²SCAN on this structure, and so is taken not to change HSE06's.", "The remaining notes are on the crystal's structure and ground state.", "Its volume ends 7% smaller than in the measured structure from which it began. The calculation leaves out thermal and zero-point expansion."]}, "run_times": {"this_property": ["HSE06 single point with band energies (66 atoms, 12 k-points, bands at 7 k-points): 30 s on 16 vCPUs (AMD EPYC).", "r²SCAN single point, 2 runs (66 atoms): 17 s (18 k-points) and 44 s (75 k-points) on 16 vCPUs (Intel Xeon).", "r²SCAN single point with band energies, 3 runs (66 atoms, 18 k-points): from 9 s (bands at 15 k-points) to 75 s (bands at 62 k-points) on 16 vCPUs, summing to 1.7 min.", "r²SCAN+SOC single point with band energies (66 atoms, 18 k-points, with a search for the band edges over many further k-points): 19 s on 16 vCPUs (AMD EPYC).", "Together these used 57 vCPU-minutes.", "Of these, the runs added for a study of the band edges with spin–orbit coupling (methods run: r²SCAN, r²SCAN+SOC) used 49 vCPU-minutes.", "A calculation may also rest on runs that weren't added for it."]}}